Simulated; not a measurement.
{"formula": "Ba2Pb(AsO4)2", "space_group": "R-3m", "property": "relaxed structure and formation energy", "method": {"name": "r²SCAN", "program": "dft", "known_error": "On oxides and halides in our tests, it missed measured formation enthalpies by 0.07 eV per atom and volumes by 1% on average. Its competing phases and elements may have used any of our builds. Put on one zero, their energies agreed within 0.13 meV per atom in nine of ten, but about one magnetic run in fifty ended in another state."}, "notes": ["A learned potential took the relaxation's first steps, and DFT finished it. No distortion of lower symmetry was looked for, except any that an order of spins or orbitals brings, so the crystal may be unstable against one.", "The values with spin–orbit coupling rest on a further run, with no atom moved. All the others leave it out. In our tests on four compounds of Pb, formation energies lay 0.12 eV per atom below measured enthalpies on average without the coupling, and 0.03 below with it.", "The hull is built from a list of measured and predicted phases of these elements, in the same method. Most of those were relaxed by a learned potential and then loosely by DFT, which in a few left the potential's cell as it was.", "Without spin–orbit coupling, which lowers free atoms of Tl, Pb, Bi and Po, the cohesive energy is too high.", "A label such as O1 counts that element's sites, in the structure's order.", "The formation energy is relative to bcc Ba, fcc Pb, black As (not its usual form) and O₂ molecules.", "Our list of phases has no other structure of this formula, so none was compared.", "The gap in r²SCAN is typically 20 to 30% too narrow, by our tests.", "With spin–orbit coupling a gap in r²SCAN is usually too narrow, so it needn't be nearer the real one than the gap without."], "structure": {"cell": {"a": 5.744, "c": 21.023}, "sites": [["Ba", "6c", 0, 0, 0.2051], ["Pb", "3a", 0, 0, 0], ["As", "6c", 0, 0, 0.4037], ["O", "6c", 0, 0, 0.3243], ["O", "18h", 0.1608, 0.8392, 0.5687]], "relaxed_in": "r²SCAN", "before_relaxation": {"source": "a calculated one, made by putting other elements into a structure from the Materials Project or the Crystallography Open Database and relaxing it with the learned potential PET-OMat", "space_group": "R-3m", "cell": {"a": 5.829, "c": 21.362}, "sites": [["Ba", "6c", 0, 0, 0.2061], ["Pb", "3a", 0, 0, 0], ["As", "6c", 0, 0, 0.4037], ["O", "6c", 0, 0, 0.3242], ["O", "18h", 0.1617, 0.8383, 0.5687]]}}, "values": {"formation_energy_eV_per_atom": -2.156, "energy_above_hull_meV_per_atom": 11, "cohesive_energy_eV_per_atom": 4.88, "band_gap_eV": 4.48, "gap_is_direct": false, "least_direct_gap_eV": 4.69, "density_g_per_cm3": 6.3, "volume_Å3_per_atom": 15.4, "magnetic_order": "none", "formation_energy_with_spin_orbit_eV_per_atom": -2.128, "band_gap_with_spin_orbit_eV": 4.02, "least_direct_gap_with_spin_orbit_eV": 4.23, "dimensions_of_bonding": 3, "is_polar": false, "nearest_neighbours_Å": {"As–O": 1.67, "Ba–O": 2.51, "Pb–O": 2.68}, "neighbours": {"Ba": "10 O (1 at 2.51, 3 at 2.83 and 6 at 2.94 Å)", "Pb": "6 O at 2.68 Å", "As": "4 O (1 at 1.67 and 3 at 1.70 Å) [AsO₄ tetrahedron]", "O1": "1 As at 1.67 Å and 1 Ba at 2.51 Å", "O2": "1 As at 1.70 Å, 1 Pb at 2.68 Å and 3 Ba (1 at 2.83 and 2 at 2.94 Å)"}, "shortest_distances_of_other_pairs_Å": {"Ba–Ba": 3.69}, "lowest_mixture_of_other_formulas": [{"formula": "Ba3(AsO4)2", "space_group": "R-3m", "share_of_atoms": 0.667, "formation_energy_eV_per_atom": -2.524, "structure_is_from": "the Materials Project"}, {"formula": "Pb3(AsO4)2", "space_group": "P2_1/c", "share_of_atoms": 0.333, "formation_energy_eV_per_atom": -1.453, "structure_is_from": "the Materials Project"}], "energy_above_that_mixture_meV_per_atom": 11}, "notes_on_the_results": {"notes": ["Through its 10 O, Ba shares faces with 3 Ba and 1 Pb, edges with 3 Pb and 3 As, and corners with 6 Ba and 4 As. Through its 6 O, Pb shares faces with 2 Ba, edges with 6 Ba, and corners with 6 As. Through its 4 O, As shares edges with 3 Ba, and corners with 4 Ba and 3 Pb.", "No moments survive from a start with parallel spins.", "The band gap is indirect, from a point near k = (0.14, 0.43, 1) to the zone-boundary point k = (0.5, 0, 0.5). The least direct gap lies at the zone-boundary point k = (0.5, 0, 0.5). Here k is in the reciprocal axes of the conventional cell."]}, "run_times": {"relaxation_and_ground_state": ["The learned potential PET-MAD, first guess at the structure, which DFT may not use (13 atoms): 13 s on 4 vCPUs (Intel Xeon).", "r²SCAN single point, 2 runs (13 atoms): 5 s (36 k-points) and 9 s (4×4×4 k-mesh, spin-polarised) on 4 vCPUs.", "r²SCAN relaxation, 2 runs (13 atoms): 15 s (4×4×4 k-mesh, 6 steps) and 15 s (196 k-points, 2 steps) on 4 vCPUs (Intel Xeon).", "r²SCAN single point with band energies, 2 runs (13 atoms, 4×4×4 k-mesh): 14 s (bands at 50 k-points) and 47 s (bands at 31 k-points) on 4 vCPUs.", "r²SCAN+SOC single point with band energies (13 atoms, 36 k-points, bands at 11 k-points): 22 s on 4 vCPUs (Intel Xeon 6975P-C).", "r²SCAN+SOC single point with band energies (13 atoms, 36 k-points, with a search for the band edges over many further k-points): 3 s on one H100 GPU.", "Together these used 9.3 vCPU-minutes and 3 s of an H100."]}}